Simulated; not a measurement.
{"material": "amorphous Y₀.₆In₀.₄O₁.₅ on 4H-SiC", "family": "amorphous insulators on GaN and silicon carbide", "design": {"channel": "4H-SiC", "host": "Y", "guest": "In", "share": 0.4, "nitrogen": 0}, "what": "one periodic stack of amorphous Y₀.₆In₀.₄O₁.₅ and 4H-SiC(0001), with two interfaces", "formula": "In16Y24C120H24O72Si120", "method": "Quenched from the melt with the learned potential PET-MAD, and partly relaxed in r²SCAN with the channel's inner planes held. The barriers use this stack's line-up, HSE06 edges for the channel, and dielectric-dependent PBE0 edges for the vibrating glass. The channel is two mirrored halves, whose backs are capped with hydrogen and face each other across a gap.", "check_against_measurements": {"summary": "Barriers for holes were compared with 18 photoemission values from three groups, mostly of simple oxides on GaN. A change of insulator within one group's values was 0.63 eV off, against 1.03 eV for predicting no change, but among the metal oxides alone it was hardly better than predicting no change. Barriers for electrons failed the same check (1.6 eV off, no better than no change), and oxynitrides, the interface's own dipole and the other properties are unchecked.", "properties": {"barrier for holes": {"bar": "missed, with an error in a change of 0.63 eV, where 0.5 was allowed and predicting no change gives 1.03", "least_change_taken_as_resolved": "0.65 eV"}}, "failed": {"barrier for electrons": "an error in a change of 1.63 eV, against a bar of 0.50 and 1.60 for predicting no change"}}, "known_limit": "Against 12 measured cases on GaN and SiC, ten of this method's conduction edges were within about 0.8 eV, as often high as low. MgO's was about 3 eV too low, and that of an oxide of Al and Ti 1.5 eV too high. So a change in the barrier for electrons between insulators was no better than predicting none.", "caveats": ["By our own rule, a cell is partly crystallised if its cations' strongest Bragg peak is over half a perfect crystal's. Glassy ones have 0.15 to 0.4 of it, and some lie between.", "The hybrid's gaps of these glasses can miss those of real films by about 2 eV either way. Silica's is 9.9 eV against a measured 8.9 (Afanas'ev and Stesmans, 2000), and MgO's barriers on GaN are 2.3 eV for holes and 0.1 for electrons, against a measured 1.2 and 2.8 (Supardan and colleagues, 2019)."], "quench_ps": 13.8, "partly_crystallised": false, "strongest_bragg_peak_of_the_cations": 0.333, "barriers_ev": {"electrons": -1.083, "holes": 2.169}, "r2scan_gap_at_one_k_point_ev": 1.56, "largest_force_left_ev_angstrom": 0.683, "structure_from_learned_potential": {"lattice_angstrom": [[9.228, 5.328, 0.0], [-9.228, 5.328, 0.0], [0.0, 0.0, 46.587]], "sites_fractional": [["Si", 0.0019, 0.5016, 0.5879], ["Si", 0.168, 0.8369, 0.5876], ["Si", 0.0032, 0.003, 0.5903], ["Si", 0.1716, 0.338, 0.5898], ["Si", 0.3374, 0.6737, 0.5879], ["Si", 0.338, 0.1734, 0.5893], ["Si", 0.502, 0.5071, 0.5884], ["Si", 0.6706, 0.8388, 0.5896], ["Si", 0.5019, 0.0034, 0.5881], ["Si", 0.6703, 0.3365, 0.5882], ["Si", 0.8364, 0.6698, 0.5891], ["Si", 0.8361, 0.1688, 0.5874], ["C", 0.1676, 0.6692, 0.5746], ["C", 0.3352, 0.004, 0.5751], ["C", 0.1693, 0.1702, 0.5756], ["C", 0.335, 0.5044, 0.5747], ["C", 0.5047, 0.8382, 0.5745], ["C", 0.5037, 0.3391, 0.575], ["C", 0.6705, 0.6718, 0.5754], ["C", 0.8368, 0.0023, 0.575], ["C", 0.6687, 0.1692, 0.5744], ["C", 0.8367, 0.5035, 0.5747], ["C", 0.0014, 0.8363, 0.5749], ["C", 0.0037, 0.3363, 0.5751], ["Si", 0.1665, 0.6669, 0.5342], ["Si", 0.3335, 0.0008, 0.5345], ["Si", 0.1669, 0.1672, 0.535], ["Si", 0.3334, 0.5003, 0.5345], ["Si", 0.5012, 0.8342, 0.5344], ["Si", 0.5003, 0.3343, 0.5346], ["Si", 0.6674, 0.6678, 0.5347], ["Si", 0.8339, 1.0, 0.5347], ["Si", 0.6667, 0.1668, 0.5342], ["Si", 0.8339, 0.5008, 0.5344], ["Si", 0.9999, 0.834, 0.5346], ["Si", 0.0009, 0.3338, 0.5345], ["C", 0.1667, 0.5, 0.5208], ["C", 0.3333, 0.8333, 0.5208], ["C", 0.1667, 1.0, 0.5208], ["C", 0.3333, 0.3333, 0.5208], ["C", 0.5, 0.6667, 0.5208], ["C", 0.5, 0.1667, 0.5208], ["C", 0.6667, 0.5, 0.5208], ["C", 0.8333, 0.8333, 0.5208], ["C", 0.6667, 1.0, 0.5208], ["C", 0.8333, 0.3333, 0.5208], ["C", 0.0, 0.6667, 0.5208], ["C", 0.0, 0.1667, 0.5208], ["Si", 0.1667, 0.5, 0.4801], ["Si", 0.3333, 0.8333, 0.4801], ["Si", 0.1667, 1.0, 0.4801], ["Si", 0.3333, 0.3333, 0.4801], ["Si", 0.5, 0.6667, 0.4801], ["Si", 0.5, 0.1667, 0.4801], ["Si", 0.6667, 0.5, 0.4801], ["Si", 0.8333, 0.8333, 0.4801], ["Si", 0.6667, 1.0, 0.4801], ["Si", 0.8333, 0.3333, 0.4801], ["Si", 0.0, 0.6667, 0.4801], ["Si", 0.0, 0.1667, 0.4801], ["C", 0.1667, 0.6667, 0.4666], ["C", 0.3333, 0.0, 0.4666], ["C", 0.1667, 0.1667, 0.4666], ["C", 0.3333, 0.5, 0.4666], ["C", 0.5, 0.8333, 0.4666], ["C", 0.5, 0.3333, 0.4666], ["C", 0.6667, 0.6667, 0.4666], ["C", 0.8333, 0.0, 0.4666], ["C", 0.6667, 0.1667, 0.4666], ["C", 0.8333, 0.5, 0.4666], ["C", 0.0, 0.8333, 0.4666], ["C", 0.0, 0.3333, 0.4666], ["Si", 0.1667, 0.6667, 0.4261], ["Si", 0.3333, 0.0, 0.4261], ["Si", 0.1667, 0.1667, 0.4261], ["Si", 0.3333, 0.5, 0.4261], ["Si", 0.5, 0.8333, 0.4261], ["Si", 0.5, 0.3333, 0.4261], ["Si", 0.6667, 0.6667, 0.4261], ["Si", 0.8333, 0.0, 0.4261], ["Si", 0.6667, 0.1667, 0.4261], ["Si", 0.8333, 0.5, 0.4261], ["Si", 0.0, 0.8333, 0.4261], ["Si", 0.0, 0.3333, 0.4261], ["C", 1.0, 0.5, 0.4127], ["C", 0.1667, 0.8333, 0.4127], ["C", 0.0, 0.0, 0.4127], ["C", 0.1667, 0.3333, 0.4127], ["C", 0.3333, 0.6667, 0.4127], ["C", 0.3333, 0.1667, 0.4127], ["C", 0.5, 0.5, 0.4127], ["C", 0.6667, 0.8333, 0.4127], ["C", 0.5, 1.0, 0.4127], ["C", 0.6667, 0.3333, 0.4127], ["C", 0.8333, 0.6667, 0.4127], ["C", 0.8333, 0.1667, 0.4127], ["Si", 1.0, 0.5, 0.3721], ["Si", 0.1667, 0.8333, 0.3721], ["Si", 0.0, 0.0, 0.3721], ["Si", 0.1667, 0.3333, 0.3721], ["Si", 0.3333, 0.6667, 0.3721], ["Si", 0.3333, 0.1667, 0.3721], ["Si", 0.5, 0.5, 0.3721], ["Si", 0.6667, 0.8333, 0.3721], ["Si", 0.5, 1.0, 0.3721], ["Si", 0.6667, 0.3333, 0.3721], ["Si", 0.8333, 0.6667, 0.3721], ["Si", 0.8333, 0.1667, 0.3721], ["C", 0.1667, 0.6667, 0.3585], ["C", 0.3333, 0.0, 0.3585], ["C", 0.1667, 0.1667, 0.3585], ["C", 0.3333, 0.5, 0.3585], ["C", 0.5, 0.8333, 0.3585], ["C", 0.5, 0.3333, 0.3585], ["C", 0.6667, 0.6667, 0.3585], ["C", 0.8333, 0.0, 0.3585], ["C", 0.6667, 0.1667, 0.3585], ["C", 0.8333, 0.5, 0.3585], ["C", 0.0, 0.8333, 0.3585], ["C", 0.0, 0.3333, 0.3585], ["H", 0.1667, 0.6667, 0.3355], ["H", 0.3333, 0.0, 0.3355], ["H", 0.1667, 0.1667, 0.3355], ["H", 0.3333, 0.5, 0.3355], ["H", 0.5, 0.8333, 0.3355], ["H", 0.5, 0.3333, 0.3355], ["H", 0.6667, 0.6667, 0.3355], ["H", 0.8333, 0.0, 0.3355], ["H", 0.6667, 0.1667, 0.3355], ["H", 0.8333, 0.5, 0.3355], ["H", 0.0, 0.8333, 0.3355], ["H", 0.0, 0.3333, 0.3355], ["Si", 0.0, 0.5013, 0.9991], ["Si", 0.167, 0.8364, 0.998], ["Si", 0.9978, 0.0013, 0.9986], ["Si", 0.1618, 0.3304, 0.9996], ["Si", 0.3297, 0.6652, 1.0], ["Si", 0.3352, 0.1703, 0.9995], ["Si", 0.4943, 0.5013, 0.9987], ["Si", 0.664, 0.8334, 0.9991], ["Si", 0.4992, 0.9982, 0.0011], ["Si", 0.6633, 0.3331, 1.0], ["Si", 0.8317, 0.6655, 0.9981], ["Si", 0.8302, 0.1694, 0.0001], ["C", 0.1651, 0.6696, 0.013], ["C", 0.3321, 0.001, 0.0132], ["C", 0.165, 0.1655, 0.0131], ["C", 0.3285, 0.4983, 0.0134], ["C", 0.4975, 0.8309, 0.0139], ["C", 0.499, 0.3367, 0.0135], ["C", 0.6653, 0.6661, 0.0125], ["C", 0.8321, 0.0015, 0.0129], ["C", 0.664, 0.1672, 0.014], ["C", 0.8322, 0.5004, 0.0127], ["C", 0.9985, 0.8338, 0.0118], ["C", 0.9983, 0.3344, 0.0136], ["Si", 0.1664, 0.6675, 0.0535], ["Si", 0.3327, 0.9999, 0.0537], ["Si", 0.1662, 0.1663, 0.0536], ["Si", 0.3325, 0.4996, 0.0538], ["Si", 0.4996, 0.8326, 0.054], ["Si", 0.4998, 0.3342, 0.0538], ["Si", 0.6665, 0.6663, 0.0533], ["Si", 0.8334, 0.0003, 0.0535], ["Si", 0.6663, 0.1669, 0.0542], ["Si", 0.8332, 0.5004, 0.0535], ["Si", 0.9998, 0.8334, 0.0531], ["Si", 0.9999, 0.3337, 0.0538], ["C", 0.1667, 0.5, 0.0674], ["C", 0.3333, 0.8333, 0.0674], ["C", 0.1667, 1.0, 0.0674], ["C", 0.3333, 0.3333, 0.0674], ["C", 0.5, 0.6667, 0.0674], ["C", 0.5, 0.1667, 0.0674], ["C", 0.6667, 0.5, 0.0674], ["C", 0.8333, 0.8333, 0.0674], ["C", 0.6667, 1.0, 0.0674], ["C", 0.8333, 0.3333, 0.0674], ["C", 0.0, 0.6667, 0.0674], ["C", 0.0, 0.1667, 0.0674], ["Si", 0.1667, 0.5, 0.1081], ["Si", 0.3333, 0.8333, 0.1081], ["Si", 0.1667, 1.0, 0.1081], ["Si", 0.3333, 0.3333, 0.1081], ["Si", 0.5, 0.6667, 0.1081], ["Si", 0.5, 0.1667, 0.1081], ["Si", 0.6667, 0.5, 0.1081], ["Si", 0.8333, 0.8333, 0.1081], ["Si", 0.6667, 1.0, 0.1081], ["Si", 0.8333, 0.3333, 0.1081], ["Si", 0.0, 0.6667, 0.1081], ["Si", 0.0, 0.1667, 0.1081], ["C", 0.1667, 0.6667, 0.1216], ["C", 0.3333, 0.0, 0.1216], ["C", 0.1667, 0.1667, 0.1216], ["C", 0.3333, 0.5, 0.1216], ["C", 0.5, 0.8333, 0.1216], ["C", 0.5, 0.3333, 0.1216], ["C", 0.6667, 0.6667, 0.1216], ["C", 0.8333, 0.0, 0.1216], ["C", 0.6667, 0.1667, 0.1216], ["C", 0.8333, 0.5, 0.1216], ["C", 0.0, 0.8333, 0.1216], ["C", 0.0, 0.3333, 0.1216], ["Si", 0.1667, 0.6667, 0.1622], ["Si", 0.3333, 0.0, 0.1622], ["Si", 0.1667, 0.1667, 0.1622], ["Si", 0.3333, 0.5, 0.1622], ["Si", 0.5, 0.8333, 0.1622], ["Si", 0.5, 0.3333, 0.1622], ["Si", 0.6667, 0.6667, 0.1622], ["Si", 0.8333, 0.0, 0.1622], ["Si", 0.6667, 0.1667, 0.1622], ["Si", 0.8333, 0.5, 0.1622], ["Si", 0.0, 0.8333, 0.1622], ["Si", 0.0, 0.3333, 0.1622], ["C", 1.0, 0.5, 0.1755], ["C", 0.1667, 0.8333, 0.1755], ["C", 0.0, 0.0, 0.1755], ["C", 0.1667, 0.3333, 0.1755], ["C", 0.3333, 0.6667, 0.1755], ["C", 0.3333, 0.1667, 0.1755], ["C", 0.5, 0.5, 0.1755], ["C", 0.6667, 0.8333, 0.1755], ["C", 0.5, 1.0, 0.1755], ["C", 0.6667, 0.3333, 0.1755], ["C", 0.8333, 0.6667, 0.1755], ["C", 0.8333, 0.1667, 0.1755], ["Si", 1.0, 0.5, 0.2162], ["Si", 0.1667, 0.8333, 0.2162], ["Si", 0.0, 0.0, 0.2162], ["Si", 0.1667, 0.3333, 0.2162], ["Si", 0.3333, 0.6667, 0.2162], ["Si", 0.3333, 0.1667, 0.2162], ["Si", 0.5, 0.5, 0.2162], ["Si", 0.6667, 0.8333, 0.2162], ["Si", 0.5, 1.0, 0.2162], ["Si", 0.6667, 0.3333, 0.2162], ["Si", 0.8333, 0.6667, 0.2162], ["Si", 0.8333, 0.1667, 0.2162], ["C", 0.1667, 0.6667, 0.2297], ["C", 0.3333, 0.0, 0.2297], ["C", 0.1667, 0.1667, 0.2297], ["C", 0.3333, 0.5, 0.2297], ["C", 0.5, 0.8333, 0.2297], ["C", 0.5, 0.3333, 0.2297], ["C", 0.6667, 0.6667, 0.2297], ["C", 0.8333, 0.0, 0.2297], ["C", 0.6667, 0.1667, 0.2297], ["C", 0.8333, 0.5, 0.2297], ["C", 0.0, 0.8333, 0.2297], ["C", 0.0, 0.3333, 0.2297], ["H", 0.1667, 0.6667, 0.2527], ["H", 0.3333, 0.0, 0.2527], ["H", 0.1667, 0.1667, 0.2527], ["H", 0.3333, 0.5, 0.2527], ["H", 0.5, 0.8333, 0.2527], ["H", 0.5, 0.3333, 0.2527], ["H", 0.6667, 0.6667, 0.2527], ["H", 0.8333, 0.0, 0.2527], ["H", 0.6667, 0.1667, 0.2527], ["H", 0.8333, 0.5, 0.2527], ["H", 0.0, 0.8333, 0.2527], ["H", 0.0, 0.3333, 0.2527], ["O", 0.3411, 0.6854, 0.6222], ["Y", 0.3982, 0.7191, 0.8619], ["O", 0.6787, 0.8478, 0.6249], ["Y", 0.1399, 0.8973, 0.7236], ["O", 0.967, 0.7552, 0.6829], ["In", 0.0146, 0.6643, 0.65], ["O", 0.7581, 0.0467, 0.914], ["O", 0.3775, 0.3481, 0.6738], ["O", 0.0409, 0.4409, 0.8176], ["O", 0.6487, 0.8745, 0.8565], ["O", 0.3662, 0.0065, 0.7382], ["O", 0.9108, 0.98, 0.8051], ["Y", 0.2711, 0.2589, 0.8668], ["O", 0.96, 0.4409, 0.6991], ["O", 0.1651, 0.8334, 0.6229], ["O", 0.7068, 0.3584, 0.9116], ["Y", 0.8457, 0.5648, 0.7152], ["Y", 0.4845, 0.493, 0.7112], ["O", 0.6896, 0.1387, 0.8057], ["O", 0.0237, 0.2219, 0.6754], ["O", 0.1765, 0.8501, 0.9622], ["Y", 0.1708, 0.1522, 0.6563], ["O", 0.7313, 0.2093, 0.6755], ["O", 0.8785, 0.7658, 0.7349], ["O", 0.4101, 0.6951, 0.7301], ["Y", 0.1754, 0.0371, 0.8042], ["O", 0.8226, 0.1776, 0.9653], ["O", 0.5015, 0.3475, 0.8603], ["In", 0.8848, 0.5265, 0.9345], ["O", 0.0645, 0.8024, 0.8071], ["O", 0.188, 0.2531, 0.8056], ["O", 0.1252, 0.0514, 0.7541], ["O", 0.679, 0.3394, 0.6229], ["Y", 0.1963, 0.2973, 0.7553], ["Y", 0.5144, 0.1382, 0.7065], ["In", 0.1829, 0.579, 0.7168], ["O", 0.5043, 0.9919, 0.9664], ["O", 0.1505, 0.3212, 0.9646], ["O", 0.8416, 0.6704, 0.6242], ["Y", 0.2675, 0.4857, 0.9303], ["O", 0.8346, 0.6646, 0.9623], ["In", 0.5468, 0.3771, 0.6476], ["Y", 0.2001, 0.0426, 0.9318], ["O", 0.665, 0.8326, 0.9646], ["O", 0.9628, 0.6257, 0.8946], ["O", 0.0004, 0.4983, 0.624], ["O", 0.5015, 0.5185, 0.6234], ["Y", 0.1282, 0.6546, 0.7911], ["O", 0.263, 0.4709, 0.8638], ["Y", 0.6416, 0.1453, 0.9332], ["Y", 0.7837, 0.8038, 0.9327], ["Y", 0.8733, 0.1975, 0.7115], ["O", 0.2693, 0.0228, 0.6812], ["O", 0.9977, 0.0034, 0.9629], ["Y", 0.5984, 0.249, 0.8313], ["O", 0.442, 0.4565, 0.7584], ["O", 0.7744, 0.9542, 0.6874], ["O", 0.1854, 0.694, 0.851], ["In", 0.576, 0.8573, 0.7095], ["O", 0.9677, 0.2094, 0.8541], ["O", 0.3588, 0.7986, 0.7898], ["O", 0.1782, 0.3461, 0.6249], ["O", 0.6589, 0.3299, 0.9649], ["In", 0.4407, 0.6612, 0.7734], ["O", 0.9818, 0.0008, 0.9074], ["O", 0.6863, 0.5315, 0.6792], ["O", 0.2395, 0.4171, 0.7133], ["O", 0.3577, 0.7008, 0.9077], ["O", 0.8362, 0.1696, 0.6223], ["In", 0.9708, 0.1745, 0.9357], ["O", 0.0853, 0.673, 0.741], ["In", 0.6746, 0.0183, 0.6504], ["O", 0.5328, 0.6723, 0.6798], ["O", 0.5005, 0.0022, 0.6232], ["In", 0.3448, 0.8332, 0.9385], ["In", 0.0537, 0.7916, 0.8542], ["O", 0.8019, 0.4053, 0.8506], ["Y", 0.9158, 0.1985, 0.8077], ["O", 0.0087, 0.5062, 0.9644], ["In", 0.8429, 0.0234, 0.8757], ["Y", 0.3315, 0.5392, 0.6544], ["Y", 0.8774, 0.9383, 0.7588], ["In", 0.5929, 0.4, 0.7746], ["O", 0.4184, 0.1355, 0.7988], ["O", 0.0485, 0.3679, 0.9116], ["O", 0.657, 0.8135, 0.7745], ["Y", 0.0171, 0.4497, 0.8673], ["O", 0.9515, 0.1838, 0.7551], ["O", 0.6528, 0.5945, 0.9105], ["O", 0.4976, 0.9465, 0.6797], ["O", 0.4631, 0.6301, 0.8201], ["O", 0.215, 0.5028, 0.7732], ["Y", 0.5055, 0.0116, 0.7748], ["In", 0.7286, 0.5196, 0.8758], ["Y", 0.5214, 0.3778, 0.9329], ["O", 0.3484, 0.1862, 0.6241], ["O", 0.3443, 0.1799, 0.9647], ["Y", 0.7119, 0.7829, 0.8217], ["O", 0.6483, 0.0624, 0.7321], ["O", 0.2977, 0.281, 0.9132], ["Y", 0.7608, 0.756, 0.6617], ["O", 0.6148, 0.3676, 0.728], ["O", 0.2065, 0.6695, 0.6724], ["O", 0.8291, 0.7193, 0.8519], ["O", 0.3944, 0.0271, 0.9166], ["In", 0.3251, 0.8909, 0.654], ["O", 0.0091, 0.0029, 0.6249], ["In", 0.9367, 0.3314, 0.6544], ["O", 0.3225, 0.6602, 0.965], ["O", 0.174, 0.0249, 0.8535], ["O", 0.478, 0.5001, 0.9639], ["In", 0.2477, 0.4589, 0.8182]]}, "structure_after_r2scan": {"lattice_angstrom": [[9.228, 5.328, 0.0], [-9.228, 5.328, 0.0], [0.0, 0.0, 46.587]], "sites_fractional": [["Si", 0.0022, 0.5, 0.5883], ["Si", 0.168, 0.8354, 0.588], ["Si", 0.0044, 0.0015, 0.5908], ["Si", 0.1713, 0.3378, 0.5904], ["Si", 0.3388, 0.6731, 0.5885], ["Si", 0.3386, 0.1725, 0.589], ["Si", 0.5024, 0.5047, 0.5889], ["Si", 0.6724, 0.8381, 0.5899], ["Si", 0.5007, 0.0029, 0.5869], ["Si", 0.6725, 0.3344, 0.5878], ["Si", 0.8369, 0.6687, 0.5892], ["Si", 0.8394, 0.1689, 0.5864], ["C", 0.1689, 0.6684, 0.5754], ["C", 0.3339, 0.0029, 0.575], ["C", 0.1695, 0.1701, 0.5763], ["C", 0.3358, 0.5035, 0.5757], ["C", 0.5052, 0.8372, 0.575], ["C", 0.505, 0.338, 0.5753], ["C", 0.6702, 0.6702, 0.5762], ["C", 0.838, 0.0008, 0.5753], ["C", 0.6702, 0.1675, 0.5742], ["C", 0.8376, 0.503, 0.575], ["C", 0.0018, 0.8351, 0.5754], ["C", 0.0055, 0.3367, 0.5751], ["Si", 0.1667, 0.6667, 0.5344], ["Si", 0.3329, 0.0005, 0.5342], ["Si", 0.1668, 0.1673, 0.5351], ["Si", 0.3335, 0.5002, 0.5347], ["Si", 0.5014, 0.8338, 0.5344], ["Si", 0.5008, 0.3343, 0.5345], ["Si", 0.6674, 0.6675, 0.5348], ["Si", 0.8341, 0.9994, 0.5346], ["Si", 0.6671, 0.1665, 0.5339], ["Si", 0.8343, 0.5009, 0.5343], ["Si", 0.0001, 0.8338, 0.5346], ["Si", 0.0016, 0.3342, 0.5342], ["C", 0.1667, 0.5, 0.5208], ["C", 0.3333, 0.8333, 0.5208], ["C", 0.1667, 1.0, 0.5208], ["C", 0.3333, 0.3333, 0.5208], ["C", 0.5, 0.6667, 0.5208], ["C", 0.5, 0.1667, 0.5208], ["C", 0.6667, 0.5, 0.5208], ["C", 0.8333, 0.8333, 0.5208], ["C", 0.6667, 1.0, 0.5208], ["C", 0.8333, 0.3333, 0.5208], ["C", 0.0, 0.6667, 0.5208], ["C", 0.0, 0.1667, 0.5208], ["Si", 0.1667, 0.5, 0.4801], ["Si", 0.3333, 0.8333, 0.4801], ["Si", 0.1667, 1.0, 0.4801], ["Si", 0.3333, 0.3333, 0.4801], ["Si", 0.5, 0.6667, 0.4801], ["Si", 0.5, 0.1667, 0.4801], ["Si", 0.6667, 0.5, 0.4801], ["Si", 0.8333, 0.8333, 0.4801], ["Si", 0.6667, 1.0, 0.4801], ["Si", 0.8333, 0.3333, 0.4801], ["Si", 0.0, 0.6667, 0.4801], ["Si", 0.0, 0.1667, 0.4801], ["C", 0.1667, 0.6667, 0.4666], ["C", 0.3333, 0.0, 0.4666], ["C", 0.1667, 0.1667, 0.4666], ["C", 0.3333, 0.5, 0.4666], ["C", 0.5, 0.8333, 0.4666], ["C", 0.5, 0.3333, 0.4666], ["C", 0.6667, 0.6667, 0.4666], ["C", 0.8333, 0.0, 0.4666], ["C", 0.6667, 0.1667, 0.4666], ["C", 0.8333, 0.5, 0.4666], ["C", 0.0, 0.8333, 0.4666], ["C", 0.0, 0.3333, 0.4666], ["Si", 0.1667, 0.6667, 0.4261], ["Si", 0.3333, 0.0, 0.4261], ["Si", 0.1667, 0.1667, 0.4261], ["Si", 0.3333, 0.5, 0.4261], ["Si", 0.5, 0.8333, 0.4261], ["Si", 0.5, 0.3333, 0.4261], ["Si", 0.6667, 0.6667, 0.4261], ["Si", 0.8333, 0.0, 0.4261], ["Si", 0.6667, 0.1667, 0.4261], ["Si", 0.8333, 0.5, 0.4261], ["Si", 0.0, 0.8333, 0.4261], ["Si", 0.0, 0.3333, 0.4261], ["C", 1.0, 0.5, 0.4127], ["C", 0.1667, 0.8333, 0.4127], ["C", 0.0, 0.0, 0.4127], ["C", 0.1667, 0.3333, 0.4127], ["C", 0.3333, 0.6667, 0.4127], ["C", 0.3333, 0.1667, 0.4127], ["C", 0.5, 0.5, 0.4127], ["C", 0.6667, 0.8333, 0.4127], ["C", 0.5, 1.0, 0.4127], ["C", 0.6667, 0.3333, 0.4127], ["C", 0.8333, 0.6667, 0.4127], ["C", 0.8333, 0.1667, 0.4127], ["Si", 1.0, 0.5, 0.3721], ["Si", 0.1667, 0.8333, 0.3721], ["Si", 0.0, 0.0, 0.3721], ["Si", 0.1667, 0.3333, 0.3721], ["Si", 0.3333, 0.6667, 0.3721], ["Si", 0.3333, 0.1667, 0.3721], ["Si", 0.5, 0.5, 0.3721], ["Si", 0.6667, 0.8333, 0.3721], ["Si", 0.5, 1.0, 0.3721], ["Si", 0.6667, 0.3333, 0.3721], ["Si", 0.8333, 0.6667, 0.3721], ["Si", 0.8333, 0.1667, 0.3721], ["C", 0.1667, 0.6667, 0.3585], ["C", 0.3333, 0.0, 0.3585], ["C", 0.1667, 0.1667, 0.3585], ["C", 0.3333, 0.5, 0.3585], ["C", 0.5, 0.8333, 0.3585], ["C", 0.5, 0.3333, 0.3585], ["C", 0.6667, 0.6667, 0.3585], ["C", 0.8333, 0.0, 0.3585], ["C", 0.6667, 0.1667, 0.3585], ["C", 0.8333, 0.5, 0.3585], ["C", 0.0, 0.8333, 0.3585], ["C", 0.0, 0.3333, 0.3585], ["H", 0.1667, 0.6667, 0.3355], ["H", 0.3333, 0.0, 0.3355], ["H", 0.1667, 0.1667, 0.3355], ["H", 0.3333, 0.5, 0.3355], ["H", 0.5, 0.8333, 0.3355], ["H", 0.5, 0.3333, 0.3355], ["H", 0.6667, 0.6667, 0.3355], ["H", 0.8333, 0.0, 0.3355], ["H", 0.6667, 0.1667, 0.3355], ["H", 0.8333, 0.5, 0.3355], ["H", 0.0, 0.8333, 0.3355], ["H", 0.0, 0.3333, 0.3355], ["Si", 0.0003, 0.4991, 0.9989], ["Si", 0.1669, 0.8339, 0.9984], ["Si", 0.9978, 0.9995, 0.999], ["Si", 0.1611, 0.3278, 0.0002], ["Si", 0.33, 0.6636, 0.0003], ["Si", 0.3354, 0.1681, 0.0], ["Si", 0.4941, 0.4994, 0.999], ["Si", 0.6645, 0.832, 0.9991], ["Si", 0.4982, 0.9955, 0.0012], ["Si", 0.6642, 0.3312, 0.0003], ["Si", 0.8318, 0.6628, 0.9986], ["Si", 0.83, 0.1669, 0.0004], ["C", 0.165, 0.6673, 0.0128], ["C", 0.332, 0.9991, 0.0131], ["C", 0.1654, 0.1637, 0.013], ["C", 0.3283, 0.4966, 0.0132], ["C", 0.4979, 0.8293, 0.0137], ["C", 0.4995, 0.3353, 0.0132], ["C", 0.6654, 0.6645, 0.0122], ["C", 0.832, 0.9998, 0.0128], ["C", 0.6636, 0.1649, 0.0138], ["C", 0.8329, 0.4984, 0.0126], ["C", 0.9984, 0.8319, 0.0117], ["C", 0.9978, 0.3325, 0.0134], ["Si", 0.1663, 0.667, 0.0536], ["Si", 0.3327, 0.9995, 0.0538], ["Si", 0.1662, 0.1659, 0.0538], ["Si", 0.3324, 0.4992, 0.0539], ["Si", 0.4997, 0.8322, 0.0541], ["Si", 0.4999, 0.3339, 0.0538], ["Si", 0.6664, 0.6659, 0.0533], ["Si", 0.8333, 0.9999, 0.0536], ["Si", 0.6661, 0.1664, 0.0542], ["Si", 0.8333, 0.4999, 0.0536], ["Si", 0.9998, 0.8331, 0.0533], ["Si", 0.9996, 0.3334, 0.0539], ["C", 0.1667, 0.5, 0.0674], ["C", 0.3333, 0.8333, 0.0674], ["C", 0.1667, 1.0, 0.0674], ["C", 0.3333, 0.3333, 0.0674], ["C", 0.5, 0.6667, 0.0674], ["C", 0.5, 0.1667, 0.0674], ["C", 0.6667, 0.5, 0.0674], ["C", 0.8333, 0.8333, 0.0674], ["C", 0.6667, 1.0, 0.0674], ["C", 0.8333, 0.3333, 0.0674], ["C", 0.0, 0.6667, 0.0674], ["C", 0.0, 0.1667, 0.0674], ["Si", 0.1667, 0.5, 0.1081], ["Si", 0.3333, 0.8333, 0.1081], ["Si", 0.1667, 1.0, 0.1081], ["Si", 0.3333, 0.3333, 0.1081], ["Si", 0.5, 0.6667, 0.1081], ["Si", 0.5, 0.1667, 0.1081], ["Si", 0.6667, 0.5, 0.1081], ["Si", 0.8333, 0.8333, 0.1081], ["Si", 0.6667, 1.0, 0.1081], ["Si", 0.8333, 0.3333, 0.1081], ["Si", 0.0, 0.6667, 0.1081], ["Si", 0.0, 0.1667, 0.1081], ["C", 0.1667, 0.6667, 0.1216], ["C", 0.3333, 0.0, 0.1216], ["C", 0.1667, 0.1667, 0.1216], ["C", 0.3333, 0.5, 0.1216], ["C", 0.5, 0.8333, 0.1216], ["C", 0.5, 0.3333, 0.1216], ["C", 0.6667, 0.6667, 0.1216], ["C", 0.8333, 0.0, 0.1216], ["C", 0.6667, 0.1667, 0.1216], ["C", 0.8333, 0.5, 0.1216], ["C", 0.0, 0.8333, 0.1216], ["C", 0.0, 0.3333, 0.1216], ["Si", 0.1667, 0.6667, 0.1622], ["Si", 0.3333, 0.0, 0.1622], ["Si", 0.1667, 0.1667, 0.1622], ["Si", 0.3333, 0.5, 0.1622], ["Si", 0.5, 0.8333, 0.1622], ["Si", 0.5, 0.3333, 0.1622], ["Si", 0.6667, 0.6667, 0.1622], ["Si", 0.8333, 0.0, 0.1622], ["Si", 0.6667, 0.1667, 0.1622], ["Si", 0.8333, 0.5, 0.1622], ["Si", 0.0, 0.8333, 0.1622], ["Si", 0.0, 0.3333, 0.1622], ["C", 1.0, 0.5, 0.1755], ["C", 0.1667, 0.8333, 0.1755], ["C", 0.0, 0.0, 0.1755], ["C", 0.1667, 0.3333, 0.1755], ["C", 0.3333, 0.6667, 0.1755], ["C", 0.3333, 0.1667, 0.1755], ["C", 0.5, 0.5, 0.1755], ["C", 0.6667, 0.8333, 0.1755], ["C", 0.5, 1.0, 0.1755], ["C", 0.6667, 0.3333, 0.1755], ["C", 0.8333, 0.6667, 0.1755], ["C", 0.8333, 0.1667, 0.1755], ["Si", 1.0, 0.5, 0.2162], ["Si", 0.1667, 0.8333, 0.2162], ["Si", 0.0, 0.0, 0.2162], ["Si", 0.1667, 0.3333, 0.2162], ["Si", 0.3333, 0.6667, 0.2162], ["Si", 0.3333, 0.1667, 0.2162], ["Si", 0.5, 0.5, 0.2162], ["Si", 0.6667, 0.8333, 0.2162], ["Si", 0.5, 1.0, 0.2162], ["Si", 0.6667, 0.3333, 0.2162], ["Si", 0.8333, 0.6667, 0.2162], ["Si", 0.8333, 0.1667, 0.2162], ["C", 0.1667, 0.6667, 0.2297], ["C", 0.3333, 0.0, 0.2297], ["C", 0.1667, 0.1667, 0.2297], ["C", 0.3333, 0.5, 0.2297], ["C", 0.5, 0.8333, 0.2297], ["C", 0.5, 0.3333, 0.2297], ["C", 0.6667, 0.6667, 0.2297], ["C", 0.8333, 0.0, 0.2297], ["C", 0.6667, 0.1667, 0.2297], ["C", 0.8333, 0.5, 0.2297], ["C", 0.0, 0.8333, 0.2297], ["C", 0.0, 0.3333, 0.2297], ["H", 0.1667, 0.6667, 0.2527], ["H", 0.3333, 0.0, 0.2527], ["H", 0.1667, 0.1667, 0.2527], ["H", 0.3333, 0.5, 0.2527], ["H", 0.5, 0.8333, 0.2527], ["H", 0.5, 0.3333, 0.2527], ["H", 0.6667, 0.6667, 0.2527], ["H", 0.8333, 0.0, 0.2527], ["H", 0.6667, 0.1667, 0.2527], ["H", 0.8333, 0.5, 0.2527], ["H", 0.0, 0.8333, 0.2527], ["H", 0.0, 0.3333, 0.2527], ["O", 0.3468, 0.6863, 0.6236], ["Y", 0.3941, 0.6952, 0.8616], ["O", 0.6822, 0.8474, 0.626], ["Y", 0.1743, 0.8959, 0.7231], ["O", 0.9819, 0.7572, 0.685], ["In", 0.0092, 0.658, 0.6495], ["O", 0.7619, 0.0495, 0.9122], ["O", 0.4095, 0.3018, 0.6796], ["O", 0.0488, 0.4218, 0.815], ["O", 0.6488, 0.8604, 0.8547], ["O", 0.3964, 0.0576, 0.7411], ["O", 0.9126, 0.9592, 0.8007], ["Y", 0.2736, 0.2407, 0.8681], ["O", 0.9736, 0.4225, 0.7016], ["O", 0.1646, 0.8309, 0.6238], ["O", 0.7049, 0.348, 0.911], ["Y", 0.8629, 0.5556, 0.7157], ["Y", 0.5164, 0.4822, 0.7101], ["O", 0.6941, 0.1225, 0.8048], ["O", 0.0357, 0.1982, 0.6776], ["O", 0.1757, 0.8458, 0.9623], ["Y", 0.1827, 0.1279, 0.657], ["O", 0.7469, 0.2027, 0.6738], ["O", 0.823, 0.6991, 0.7401], ["O", 0.4014, 0.7314, 0.7325], ["Y", 0.1465, 0.0097, 0.8028], ["O", 0.8224, 0.1724, 0.9651], ["O", 0.5019, 0.321, 0.8591], ["In", 0.8807, 0.5182, 0.9346], ["O", 0.0599, 0.7807, 0.8069], ["O", 0.1845, 0.2343, 0.798], ["O", 0.116, 0.0273, 0.7497], ["O", 0.6833, 0.3291, 0.6224], ["Y", 0.1898, 0.2826, 0.7494], ["Y", 0.5251, 0.1362, 0.7012], ["In", 0.1901, 0.5699, 0.7173], ["O", 0.5008, 0.9871, 0.9662], ["O", 0.1488, 0.316, 0.9649], ["O", 0.8399, 0.6676, 0.6249], ["Y", 0.2715, 0.48, 0.9328], ["O", 0.8336, 0.6581, 0.9624], ["In", 0.5588, 0.3756, 0.6464], ["Y", 0.1982, 0.0332, 0.9337], ["O", 0.667, 0.8311, 0.9643], ["O", 0.9598, 0.6068, 0.8924], ["O", 0.001, 0.493, 0.6247], ["O", 0.4977, 0.5094, 0.6247], ["Y", 0.1329, 0.6408, 0.7923], ["O", 0.2688, 0.4503, 0.8597], ["Y", 0.6432, 0.1387, 0.9344], ["Y", 0.7831, 0.7936, 0.9336], ["Y", 0.8706, 0.1778, 0.7106], ["O", 0.2867, 0.9962, 0.6816], ["O", 0.9984, 0.0007, 0.9628], ["Y", 0.5963, 0.2001, 0.8384], ["O", 0.4383, 0.4207, 0.7559], ["O", 0.8027, 0.9284, 0.7026], ["O", 0.183, 0.6704, 0.8492], ["In", 0.5816, 0.8462, 0.7088], ["O", 0.9685, 0.188, 0.8514], ["O", 0.3623, 0.7926, 0.7918], ["O", 0.1753, 0.3481, 0.6266], ["O", 0.6621, 0.3278, 0.9649], ["In", 0.4412, 0.6557, 0.7715], ["O", 0.978, 0.9823, 0.9066], ["O", 0.7064, 0.53, 0.6785], ["O", 0.2803, 0.4368, 0.7078], ["O", 0.3521, 0.6877, 0.9063], ["O", 0.8503, 0.1713, 0.6215], ["In", 0.9705, 0.1675, 0.9364], ["O", 0.0941, 0.6729, 0.7412], ["In", 0.6731, 0.0273, 0.645], ["O", 0.5472, 0.666, 0.6812], ["O", 0.4954, 0.0041, 0.6222], ["In", 0.3431, 0.8255, 0.9385], ["In", 0.049, 0.7687, 0.8542], ["O", 0.7967, 0.3746, 0.85], ["Y", 0.9213, 0.1807, 0.8045], ["O", 0.0098, 0.5016, 0.9638], ["In", 0.8441, 0.0101, 0.8758], ["Y", 0.3395, 0.5381, 0.6557], ["Y", 0.8665, 0.9101, 0.7517], ["In", 0.5073, 0.2789, 0.7648], ["O", 0.4505, 0.1517, 0.7996], ["O", 0.0584, 0.3537, 0.9094], ["O", 0.6492, 0.8356, 0.7719], ["Y", 0.0197, 0.4261, 0.866], ["O", 0.9544, 0.1758, 0.7537], ["O", 0.6555, 0.5843, 0.9097], ["O", 0.5128, 0.934, 0.677], ["O", 0.4723, 0.6071, 0.8151], ["O", 0.2209, 0.4923, 0.7683], ["Y", 0.5316, 0.9883, 0.7727], ["In", 0.7262, 0.5008, 0.8751], ["Y", 0.5213, 0.3696, 0.9344], ["O", 0.3494, 0.1868, 0.6241], ["O", 0.3456, 0.1762, 0.9649], ["Y", 0.7142, 0.7714, 0.8199], ["O", 0.6451, 0.0567, 0.7292], ["O", 0.3011, 0.2721, 0.9132], ["Y", 0.7761, 0.7597, 0.6631], ["O", 0.6396, 0.3555, 0.7287], ["O", 0.2066, 0.6518, 0.6728], ["O", 0.8214, 0.6917, 0.8484], ["O", 0.3911, 0.017, 0.9157], ["In", 0.3303, 0.8595, 0.6518], ["O", 0.0118, 0.9988, 0.6259], ["In", 0.9713, 0.3233, 0.6534], ["O", 0.3241, 0.657, 0.9649], ["O", 0.1712, 0.0082, 0.8506], ["O", 0.4765, 0.4958, 0.9637], ["In", 0.2541, 0.4352, 0.8145]]}, "definitions": "The barrier for holes is the channel's valence edge less the insulator's, and that for electrons is the insulator's conduction edge less the channel's. By our own rule, the glass's valence edge passes over one filled level for every 20 anions, which in oxides usually puts it 0.2 to 0.7 eV under the highest, and with nitrogen can put it further. Its conduction edge passes over up to as many empty levels that are spread over fewer than ten atoms.", "run_times": ["r²SCAN and HSE06 on the channel's crystal (8 atoms): 8 s on 16 vCPUs (Intel Xeon).", "melt, quench and vibrations of the glass with PET-MAD, 6 runs (105 atoms): 2,393 to 2,905 s each on 4 vCPUs (AMD EPYC).", "r²SCAN relaxation of the glass in the DFT code, 6 runs (105 atoms): 129 to 949 s each on 16 vCPUs (AMD EPYC, Intel Xeon).", "levels of the glass in the DFT code, once with HSE06 and twice with dielectric-dependent PBE0, 6 runs (105 atoms): 216 to 539 s each on 16 vCPUs (AMD EPYC, Intel Xeon).", "melt and quench of the insulator on the channel with PET-MAD, 10 runs (280 atoms): 913 to 1,660 s each on 16 vCPUs (AMD EPYC, Intel Xeon).", "r²SCAN relaxation of the stack in the DFT code, 10 runs (376 atoms): 301 to 794 s each on 16 vCPUs (Intel Xeon)."]}